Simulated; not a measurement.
{"series": "Binding of L, with a charge of −2, to give La(III) with 2 × L, at a net charge of −1", "what_changes": "the ligand L", "about": "These values are gathered from the members' own records, and the series may have further members that aren't given here. A pair of members is compared in the methods that have both. The methods disagree on it if two put it in opposite orders, each by more than any stated margin, and it's otherwise too close to tell if one is within that margin. Signs are counted likewise. A percentage is null where the mean size is within the margin. Agreement between methods doesn't show that they're right.", "quantities": [{"quantity": "log₁₀ K of binding, with 12 outer waters", "methods_and_checks": ["Single points in def2-TZVPD and SMD water, with any CCSD(T) in a local approximation (DLPNO) and near its basis limit, on B3LYP-D4's structures and vibrations of the lowest forms that a learned potential proposed, at 25 °C. Any CCSD(T) has ωB97M-V's outer waters. All methods share their arrangements, which scatter by about 6 kJ/mol a solute, so small differences between members may be chance. Against 553 binding constants that were measured, or follow from measured constants, ωB97M-V's values with 12 outer waters were 2.5 powers of ten off on average (50% of their mean size), with a mean error of +1.8. The other methods' average misses were: PBE0-D3(BJ) 3.3, r²SCAN-D4 2.9, CCSD(T) 2.5 (on 131). Between like-charged cases that differ only in the ion or the ligand, the 2741 changes were off by 67% of their measured mean size, and 92% of the 1754 of a power of ten or more had the right sign. Within one oxidation state, the 2708 changes were off by 67% of their measured mean size, and 92% of the 1736 of a power of ten or more had the right sign. The check of ωB97M-V, whose marks were 2 powers of ten, 50% and 85%, was missed."], "members": [{"member": "catecholate, as C₆H₄O₂²⁻", "note": "[La(C₆H₄O₂)(H₂O)₆]⁺ + C₆H₄O₂²⁻ ⇌ [La(C₆H₄O₂)₂(H₂O)₅]⁻ + H₂O.", "ωB97M-V": 7.4, "PBE0-D3(BJ)": 6.5, "r²SCAN-D4": 6.4}, {"member": "malonate, as C₃H₂O₄²⁻", "note": "[La(C₃H₂O₄)(H₂O)₈]⁺ + C₃H₂O₄²⁻ ⇌ [La(C₃H₂O₄)₂(H₂O)₇]⁻ + H₂O.", "ωB97M-V": 1.0, "PBE0-D3(BJ)": 0.2, "r²SCAN-D4": 0.7}, {"member": "oxalate, as C₂O₄²⁻", "note": "[La(C₂O₄)(H₂O)₆]⁺ + C₂O₄²⁻ ⇌ [La(C₂O₄)₂(H₂O)₄]⁻ + 2 H₂O.", "ωB97M-V": 4.1, "PBE0-D3(BJ)": 5.2, "r²SCAN-D4": 4.3}, {"member": "sulfate, as SO₄²⁻", "note": "[La(SO₄)(H₂O)₈]⁺ + SO₄²⁻ ⇌ [La(SO₄)₂(H₂O)₇]⁻ + H₂O.", "ωB97M-V": 2.0, "PBE0-D3(BJ)": 3.5, "r²SCAN-D4": 2.5}], "agreement": {"margin": 0.5, "all methods": {"on_each_member's_sign": {"agree": 3, "disagree": 0, "too_close_to_tell": 1}, "on_each_pair's_order": {"agree": 6, "disagree": 0}}, "PBE0-D3(BJ) against ωB97M-V": {"on_each_member's_sign": {"agree": 3, "disagree": 0, "too_close_to_tell": 1}, "on_each_pair's_order": {"agree": 6, "disagree": 0}, "mean_difference": 0.225, "mean_absolute_difference_as_percent_of_the_mean_size": 29.7, "mean_absolute_difference_in_changes_between_members_as_percent_of_their_mean_size": 42.7}, "r²SCAN-D4 against ωB97M-V": {"on_each_member's_sign": {"agree": 4, "disagree": 0}, "on_each_pair's_order": {"agree": 6, "disagree": 0}, "mean_difference": -0.15, "mean_absolute_difference_as_percent_of_the_mean_size": 13.8, "mean_absolute_difference_in_changes_between_members_as_percent_of_their_mean_size": 23.5}}}, {"quantity": "log₁₀ K of binding, with no outer waters", "methods_and_checks": ["Single points in def2-TZVPD and SMD water, with any CCSD(T) in a local approximation (DLPNO) and near its basis limit, on B3LYP-D4's structures and vibrations of the lowest forms that a learned potential proposed, at 25 °C. Each species' form was chosen by ωB97M-V, allowing for outer waters, and so needn't be its lowest without them, or in another method. Against 553 binding constants that were measured, or follow from measured constants, ωB97M-V's values with no outer waters were 9.3 powers of ten off on average (185% of their mean size), with a mean error of +9.3. The other methods' average misses were: PBE0-D3(BJ) 10.0, r²SCAN-D4 10.1, LC-ωPBE-D3(BJ) 10.4, CCSD(T) 9.1 (on 188). Between like-charged cases that differ only in the ion or the ligand, the 2741 changes were off by 121% of their measured mean size, and 93% of the 1754 of a power of ten or more had the right sign. Within one oxidation state, the 2708 changes were off by 120% of their measured mean size, and 93% of the 1736 of a power of ten or more had the right sign. The check of ωB97M-V, whose marks were 2 powers of ten, 50% and 85%, was missed."], "members": [{"member": "catecholate, as C₆H₄O₂²⁻", "note": "[La(C₆H₄O₂)(H₂O)₇]⁺ + C₆H₄O₂²⁻ ⇌ [La(C₆H₄O₂)₂(H₂O)₅]⁻ + 2 H₂O.", "ωB97M-V": 15.0, "PBE0-D3(BJ)": 15.5, "r²SCAN-D4": 15.4, "LC-ωPBE-D3(BJ)": 15.5}, {"member": "malonate, as C₃H₂O₄²⁻", "note": "[La(C₃H₂O₄)(H₂O)₈]⁺ + C₃H₂O₄²⁻ ⇌ [La(C₃H₂O₄)₂(H₂O)₇]⁻ + H₂O.", "ωB97M-V": 7.6, "PBE0-D3(BJ)": 8.3, "r²SCAN-D4": 9.1, "LC-ωPBE-D3(BJ)": 7.0}, {"member": "oxalate, as C₂O₄²⁻", "note": "[La(C₂O₄)(H₂O)₇]⁺ + C₂O₄²⁻ ⇌ [La(C₂O₄)₂(H₂O)₄]⁻ + 3 H₂O.", "ωB97M-V": 8.8, "PBE0-D3(BJ)": 9.3, "r²SCAN-D4": 8.3, "LC-ωPBE-D3(BJ)": 9.8}, {"member": "sulfate, as SO₄²⁻", "note": "[La(SO₄)(H₂O)₈]⁺ + SO₄²⁻ ⇌ [La(SO₄)₂(H₂O)₇]⁻ + H₂O.", "ωB97M-V": 7.3, "PBE0-D3(BJ)": 7.5, "r²SCAN-D4": 8.4, "LC-ωPBE-D3(BJ)": 7.0}], "agreement": {"margin": 0.5, "all methods": {"on_each_member's_sign": {"agree": 4, "disagree": 0}, "on_each_pair's_order": {"agree": 3, "disagree": 1, "too_close_to_tell": 2}}, "PBE0-D3(BJ) against ωB97M-V": {"on_each_member's_sign": {"agree": 4, "disagree": 0}, "on_each_pair's_order": {"agree": 5, "disagree": 0, "too_close_to_tell": 1}, "mean_difference": 0.475, "mean_absolute_difference_as_percent_of_the_mean_size": 4.9, "mean_absolute_difference_in_changes_between_members_as_percent_of_their_mean_size": 6.2}, "r²SCAN-D4 against ωB97M-V": {"on_each_member's_sign": {"agree": 4, "disagree": 0}, "on_each_pair's_order": {"agree": 3, "disagree": 1, "too_close_to_tell": 2}, "mean_difference": 0.625, "mean_absolute_difference_as_percent_of_the_mean_size": 9.0, "mean_absolute_difference_in_changes_between_members_as_percent_of_their_mean_size": 27.6}, "LC-ωPBE-D3(BJ) against ωB97M-V": {"on_each_member's_sign": {"agree": 4, "disagree": 0}, "on_each_pair's_order": {"agree": 5, "disagree": 0, "too_close_to_tell": 1}, "mean_difference": 0.15, "mean_absolute_difference_as_percent_of_the_mean_size": 6.2, "mean_absolute_difference_in_changes_between_members_as_percent_of_their_mean_size": 23.0}}}, {"quantity": "the product's shortest bond from the centre to that ligand, in Å", "methods_and_checks": ["B3LYP-D4 in C-PCM water, with no outer waters. Each species' form was chosen by ωB97M-V, allowing for outer waters, and so needn't be its lowest without them, or in another method."], "members": [{"member": "catecholate, as C₆H₄O₂²⁻", "note": "In [La(C₆H₄O₂)₂(H₂O)₅]⁻.", "B3LYP-D4": 2.497}, {"member": "malonate, as C₃H₂O₄²⁻", "note": "In [La(C₃H₂O₄)₂(H₂O)₇]⁻.", "B3LYP-D4": 2.553}, {"member": "oxalate, as C₂O₄²⁻", "note": "In [La(C₂O₄)₂(H₂O)₄]⁻.", "B3LYP-D4": 2.513}, {"member": "sulfate, as SO₄²⁻", "note": "In [La(SO₄)₂(H₂O)₇]⁻.", "B3LYP-D4": 2.528}]}]}